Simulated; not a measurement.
{"formula": "Hf2VFe5B2", "space_group": "P4/mbm", "property": "Bader charges", "method": {"name": "r²SCAN, with Bader's analysis of the density", "program": "our DFT code", "known_error": "In our tests on over 100 crystals, our DFT code's and VASP's mean charges of an element differed by 0.01 e in the median, and by about 0.3 e at most, in perchlorates, where our DFT code's match a calculation with all the electrons."}, "notes": ["Sites are numbered by element in the order of the structure's list, and are given only where an element's atoms differ by 0.05 e or more.", "A Bader charge is not an oxidation state: in a salt it's usually smaller, and in an alloy it also counts how the atoms share the space.", "Our own script averages the atoms' charges, and gives any maximum of the density on a bond between two like atoms of a non-metal or metalloid to those atoms.", "Electrons between the atoms, as in an electride, count as an atom's unless the density has a maximum there.", "The values leave out spin–orbit coupling.", "The remaining notes are on the crystal's structure and ground state.", "r²SCAN puts the magnetic metals Cr, Fe and Co too low in energy beside many of their compounds, so one that has been made can seem unstable, most of all where that element is among its competing phases."], "caution": "The crystal's structure or ground state is in some doubt; see the notes after the results.", "structure": {"cell": {"a": 8.747, "c": 2.916}, "sites": [["Hf", "4g", 0.1757, 0.6757, 0], ["V", "2a", 0, 0, 0], ["Fe", "2c", 0, 0.5, 0.5], ["Fe", "8j", 0.0675, 0.2162, 0.5], ["B", "4g", 0.3792, 0.8792, 0]], "relaxed_in": "r²SCAN", "starting_structure": "a calculated one from the Alexandria database"}, "values": {"mean_charges_e": {"Hf": 1.57, "V": 0.92, "Fe": -0.5, "B": -0.79}, "charges_of_unlike_sites_e": {"Fe1": -0.26, "Fe2": -0.55}, "mean_basin_volumes_Å3": {"Hf": 11.8, "V": 10.0, "Fe": 12.2, "B": 8.5}}, "ground_state": {"method": "r²SCAN", "program": "our DFT code", "energy_above_hull_meV_per_atom": 182, "magnetic_order": "ferrimagnetic", "kind_of_order_is_decided_in_this_method": false}, "notes_on_the_results": {"notes": ["The remaining notes are on the crystal's structure and ground state.", "The magnetic order is undecided, since the lowest states are too close to rank with confidence. DFT often gives a metal weak moments that the real one lacks, so this one's may not be real."]}, "run_times": {"this_property": ["Our DFT code, r²SCAN single point with Bader charges (20 atoms, 384 k-points, spin-polarised): 2.7 min on 16 vCPUs (Intel Xeon)."]}}